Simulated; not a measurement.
{"formula": "YBiGeO5", "space_group": "Pbca", "property": "effective masses", "method": {"name": "r²SCAN without spin–orbit coupling or phonons, as the bare bands' conductivity masses, averaged over each edge's carriers at 300 K", "program": "The DFT code and BoltzTraP2 26.3.1"}, "notes": ["A carrier's mass is the harmonic mean over directions.", "The distance to the next band is the least at one k-point, among the states within 0.1 eV of the edge.", "Spin–orbit coupling on its heavy atoms can change the masses markedly.", "Coordinates of k are in the reciprocal axes of the conventional cell.", "The remaining notes are on the crystal's structure and ground state.", "With spin–orbit coupling a gap in r²SCAN is usually too narrow, so it needn't be nearer the real one than the gap without."], "caution": "Some of these results are doubtful; see the notes after them.", "values": {"electron_mass_mₑ": 0.58, "electron_masses_by_direction_mₑ": {"along c": 0.53, "along b": 0.59, "along a": 0.61}, "electron_density_of_states_mass_mₑ": 0.56, "effective_density_of_conduction_states_at_300_K_per_cm3": 1.1e+19, "conduction_bottom_at": "Γ", "distance_to_the_next_conduction_band_eV": 0.3, "hole_mass_mₑ": 5.1, "hole_masses_by_direction_mₑ": {"along b": 4.1, "along a": 5.6, "along c": 6.0}, "hole_density_of_states_mass_mₑ": 6.7, "effective_density_of_valence_states_at_300_K_per_cm3": 4.3e+20, "valence_top_at": "near k = (0.27, 0, 0)", "distance_to_the_next_valence_band_eV": 0.0}, "structure": {"cell": {"a": 5.351, "b": 15.274, "c": 11.066}, "sites": [["Y", "8c", 0.01, 0.0531, 0.141], ["Bi", "8c", 0.0441, 0.7375, 0.1475], ["Ge", "8c", 0.0076, 0.0967, 0.5962], ["O", "8c", 0.0621, 0.1984, 0.6693], ["O", "8c", 0.1415, 0.5216, 0.81], ["O", "8c", 0.1869, 0.6251, 0.0267], ["O", "8c", 0.1982, 0.5631, 0.542], ["O", "8c", 0.2489, 0.1519, 0.2644]], "relaxed_in": "r²SCAN", "starting_structure": "a calculated one from the Materials Project"}, "ground_state": {"method": "r²SCAN", "program": "dft", "energy_above_hull_meV_per_atom": 0, "magnetic_order": "none"}, "notes_on_the_results": {"notes": ["The remaining notes are on the crystal's structure and ground state.", "The ground state's band edges weren't searched for again with spin–orbit coupling, so its gap with that may be too wide.", "Without spin–orbit coupling, a wide gap in r²SCAN of an oxide of Bi is typically within about 10% of the measured edge of absorption."], "on_the_method": {"known_error": "We have no test on bands as narrow as its holes', whose masses depend strongly on the functional, and whose real carriers often hop as small polarons."}}, "run_times": {"this_property": ["r²SCAN single point with band energies, 7 runs (64 atoms, 12 k-points): from 10 s (bands at 1 k-point) to 5.1 min (bands at 250 k-points) on 16 vCPUs, summing to 16 min.", "BoltzTraP2, band interpolation and Boltzmann transport (64 atoms, 18 bands, 397 irreducible k-points): 9 s on 4 vCPUs (AMD EPYC).", "Together these used 4.4 vCPU-hours."]}}